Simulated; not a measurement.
{"formula": "Sc2Mg2Ag2CdTl", "space_group": "P-4m2", "property": "orbital make-up of the electronic states", "method": {"name": "r²SCAN, with Löwdin's projections of the states", "program": "our DFT code", "known_error": "In our tests on 61 crystals, our DFT code and VASP agreed within 0.05 eV on a centre and 1 point on a share nine times in ten, but another choice of orbitals often changes a share by 10 to 60% of itself, and typically moves a centre by 0.1 eV, or by 0.3 for an early metal's d and 0.7 for a metal's p."}, "notes": ["Our DFT code projects the states on free atoms' orbitals, made orthogonal by Löwdin's method, and our own script averages over energy, so counts and shares are approximate.", "A shell's centre is the mean energy of the middle 80% of its filled states, over all its element's atoms, and its marks are the means around their 10% and 90% points. Its count includes its share of the bonds, so a formally empty shell has one too.", "In our tests against measurement (in arXiv:1505.05245 and arXiv:2007.11150), r²SCAN put the d states of Zn and Cd 1.6 to 3.2 eV too high.", "Energies are from the Fermi level, and states are counted down to −12 eV, or −17 for Sc 3d, Cd 4d, Tl 6s and Tl 6p. A shell may have gaps between its marks, so its centre is a mean and needn't be a level. Weight in a distant band can pull a mark far out, and the centre too.", "Densities of states are of both spins, and are converged to about 5%, except beside narrow peaks and in dips. Those at the Fermi level are averaged over about 0.1 eV, so beside a steep edge they take in its tail.", "The rest of the states lies in shells that aren't named, such as most elements' outer s, or in no orbital, as between the atoms. Most metals' empty p shells aren't projected on, so their neighbours' counts and shares take in part of that weight.", "The d shell of Sc is wide enough to take in part of the neighbours' states, so its weight in the filled states and at the Fermi level can be too high.", "These states are calculated without spin–orbit coupling, which would split Tl 6p."], "values": {"filled_shells": {"Sc 3d": {"electrons_per_atom": 2.1, "centre_eV": -1.58, "lower_mark_eV": -5.3, "upper_mark_eV": -0.2}, "Ag 4d": {"electrons_per_atom": 9.8, "centre_eV": -5.19, "lower_mark_eV": -5.5, "upper_mark_eV": -4.7}, "Cd 4d": {"electrons_per_atom": 9.9, "centre_eV": -9.16, "lower_mark_eV": -9.2, "upper_mark_eV": -9.1}, "Tl 6s": {"electrons_per_atom": 1.6, "centre_eV": -7.29, "lower_mark_eV": -8.6, "upper_mark_eV": -3.3}, "Tl 6p": {"electrons_per_atom": 3.2, "centre_eV": -2.47, "lower_mark_eV": -5.3, "upper_mark_eV": -0.6}}, "states_at_the_fermi_level_per_eV_per_atom": 0.32, "mean_states_per_eV_per_atom_in_ranges_from_the_fermi_level": {"−1.5 to 0 eV": 0.5, "−0.3 to 0 eV": 0.41, "0 to 0.3 eV": 0.31, "0 to 1.5 eV": 0.57}, "shares_at_the_fermi_level_percent": {"Sc 3d": 52, "Tl 6p": 12, "Ag 4d": 3, "the rest": 32}, "states_at_the_fermi_level_per_eV_per_atom_of_its_element": {"Sc 3d": 0.67, "Ag 4d": 0.035, "Cd 4d": 0.008, "Tl 6s": 0.012, "Tl 6p": 0.29}}, "structure": {"cell": {"a": 4.855, "c": 6.85}, "sites": [["Sc", "2g", 0, 0.5, 0.2491], ["Mg", "2g", 0, 0.5, 0.7569], ["Ag", "1a", 0, 0, 0], ["Ag", "1c", 0.5, 0.5, 0.5], ["Cd", "1b", 0.5, 0.5, 0], ["Tl", "1d", 0, 0, 0.5]], "relaxed_in": "r²SCAN", "starting_structure": "a calculated one from the Open Quantum Materials Database"}, "ground_state": {"method": "r²SCAN", "program": "our DFT code", "energy_above_hull_meV_per_atom": 2, "magnetic_order": "none"}, "notes_on_the_results": {"notes": ["Within 1.5 eV of the Fermi level the density of states, per eV and atom and averaged over about 0.1 eV, is highest (1.90) at the upper end of that range. Within 1.5 eV of the Fermi level it is lowest (0.29) at +0.85 eV."]}, "run_times": {"this_property": ["Our DFT code, r²SCAN single point with density of states (8 atoms, 320 k-points, 1,960-point k-mesh for the density of states): 31 s on 16 vCPUs (Intel Xeon)."]}}